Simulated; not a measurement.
{"material": "amorphous La₀.₈Al₀.₂O₁.₅ on GaN", "family": "amorphous insulators on GaN and silicon carbide", "design": {"channel": "GaN", "host": "La", "guest": "Al", "share": 0.2, "nitrogen": 0}, "what": "one cell of amorphous La₀.₈Al₀.₂O₁.₅", "formula": "Al8La32O60", "method": "Quenched from the melt with the learned potential PET-MAD, which also gave the vibrations, and relaxed with its cell in r²SCAN (our DFT code). The gap with vibrations is from one snapshot, so its difference from the gap at rest is noisy. A gap is at Γ. It passes over one filled level for every 20 anions, and up to as many empty ones that are spread over fewer than ten atoms. The optical permittivity is from r²SCAN in VASP.", "check_against_measurements": {"summary": "Barriers for holes were compared with 18 photoemission values from three groups, mostly of simple oxides on GaN. A change of insulator within one group's values was 0.63 eV off, against 1.03 eV for predicting no change, but among the metal oxides alone it was hardly better than predicting no change. Barriers for electrons failed the same check (1.6 eV off, no better than no change), and oxynitrides, the interface's own dipole and the other properties are unchecked.", "properties": {"barrier for holes": {"bar": "missed, with an error in a change of 0.63 eV, where 0.5 was allowed and predicting no change gives 1.03", "least_change_taken_as_resolved": "0.65 eV"}}, "failed": {"barrier for electrons": "an error in a change of 1.63 eV, against a bar of 0.50 and 1.60 for predicting no change"}}, "known_limit": "Against 12 measured cases on GaN and SiC, ten of this method's conduction edges were within about 0.8 eV, as often high as low. MgO's was about 3 eV too low, and that of an oxide of Al and Ti 1.5 eV too high. So a change in the barrier for electrons between insulators was no better than predicting none.", "caveats": ["By our own rule, a cell is partly crystallised if its cations' strongest Bragg peak is over half a perfect crystal's. Glassy ones have 0.15 to 0.4 of it, and some lie between.", "The hybrid's gaps of these glasses can miss those of real films by about 2 eV either way. Silica's is 9.9 eV against a measured 8.9 (Afanas'ev and Stesmans, 2000), and MgO's barriers on GaN are 2.3 eV for holes and 0.1 for electrons, against a measured 1.2 and 2.8 (Supardan and colleagues, 2019)."], "quench_ps": 14.1, "partly_crystallised": false, "density_g_cm3": 5.525, "optical_permittivity_zz": 3.901, "gap_ev": {"r2scan": 3.725, "hse06": 4.73, "dielectric_dependent_pbe0": 5.522, "dielectric_dependent_pbe0_with_vibrations": 5.237}, "cations": {"Al": {"anions_around": 4.0, "median_bond_angstrom": 1.772}, "La": {"anions_around": 6.469, "median_bond_angstrom": 2.479}}, "largest_force_left_ev_angstrom": 0.049, "structure_from_learned_potential": {"lattice_angstrom": [[11.835, 0.0, 0.0], [0.0, 11.835, 0.0], [0.0, 0.0, 11.835]], "sites_fractional": [["O", 0.3009, 0.7073, 0.8865], ["La", 0.063, 0.9381, 0.5591], ["La", 0.5072, 0.0139, 0.815], ["O", 0.7676, 0.2016, 0.1172], ["Al", 0.5447, 0.0272, 0.3726], ["O", 0.1147, 0.3034, 0.393], ["La", 0.9957, 0.827, 0.1066], ["Al", 0.3854, 0.4906, 0.2212], ["O", 0.4341, 0.8439, 0.7095], ["La", 0.5417, 0.7684, 0.2681], ["La", 0.5708, 0.2287, 0.587], ["O", 0.7277, 0.8437, 0.7428], ["O", 0.8668, 0.9126, 0.5415], ["O", 0.188, 0.0985, 0.5227], ["O", 0.1654, 0.159, 0.8415], ["La", 0.8611, 0.6321, 0.3089], ["O", 0.9188, 0.2564, 0.6867], ["O", 0.5882, 0.4299, 0.6279], ["La", 0.1633, 0.7, 0.3192], ["O", 0.5093, 0.1882, 0.0568], ["O", 0.9118, 0.4384, 0.2846], ["La", 0.8523, 0.7052, 0.6657], ["O", 0.3255, 0.5742, 0.6016], ["O", 0.1117, 0.9174, 0.929], ["O", 0.583, 0.4269, 0.8659], ["O", 0.7719, 0.6553, 0.4978], ["O", 0.0069, 0.9796, 0.7539], ["O", 0.2739, 0.1632, 0.3009], ["O", 0.4959, 0.8371, 0.9277], ["La", 0.1268, 0.5737, 0.6763], ["La", 0.2843, 0.9606, 0.3269], ["La", 0.3302, 0.2275, 0.9611], ["O", 0.6303, 0.0484, 0.6431], ["O", 0.977, 0.7924, 0.3068], ["O", 0.4259, 0.1986, 0.7767], ["O", 0.0991, 0.5537, 0.4624], ["La", 0.2327, 0.5424, 0.9846], ["O", 0.85, 0.387, 0.9108], ["La", 0.7507, 0.31, 0.2974], ["La", 0.6483, 0.0335, 0.1198], ["O", 0.6663, 0.5972, 0.2701], ["O", 0.2804, 0.3947, 0.8638], ["O", 0.1466, 0.3737, 0.6379], ["La", 0.615, 0.5345, 0.4658], ["Al", 0.0286, 0.8435, 0.823], ["O", 0.6681, 0.9437, 0.3597], ["La", 0.968, 0.3731, 0.5153], ["La", 0.2537, 0.2092, 0.6667], ["Al", 0.4335, 0.749, 0.8253], ["O", 0.7559, 0.5989, 0.8113], ["La", 0.9025, 0.57, 0.9739], ["La", 0.9504, 0.1581, 0.1217], ["O", 0.0725, 0.04, 0.3461], ["La", 0.0955, 0.4154, 0.2153], ["O", 0.9513, 0.125, 0.9226], ["O", 0.3881, 0.3133, 0.5717], ["La", 0.6659, 0.2871, 0.9719], ["La", 0.3047, 0.8719, 0.013], ["O", 0.3509, 0.033, 0.944], ["O", 0.9254, 0.7738, 0.9019], ["O", 0.2569, 0.5303, 0.2822], ["O", 0.8753, 0.9761, 0.144], ["La", 0.6518, 0.874, 0.5608], ["La", 0.4282, 0.4481, 0.7364], ["O", 0.4719, 0.014, 0.2415], ["O", 0.6399, 0.8476, 0.1201], ["Al", 0.151, 0.16, 0.389], ["O", 0.1912, 0.8592, 0.1734], ["La", 0.2736, 0.4352, 0.4639], ["Al", 0.6101, 0.5412, 0.1405], ["La", 0.7705, 0.4035, 0.7181], ["Al", 0.6252, 0.5658, 0.876], ["La", 0.3717, 0.7675, 0.5397], ["La", 0.8725, 0.9785, 0.3483], ["O", 0.7597, 0.3708, 0.4893], ["O", 0.9369, 0.5163, 0.6562], ["O", 0.0865, 0.5949, 0.1181], ["O", 0.3564, 0.7702, 0.3247], ["La", 0.0303, 0.323, 0.8478], ["O", 0.5454, 0.7182, 0.4696], ["O", 0.6899, 0.2309, 0.7665], ["La", 0.708, 0.8065, 0.943], ["O", 0.6807, 0.0179, 0.9224], ["O", 0.0559, 0.7663, 0.6993], ["O", 0.8591, 0.6892, 0.1202], ["O", 0.3356, 0.3853, 0.1242], ["Al", 0.0689, 0.0529, 0.8701], ["O", 0.5796, 0.1735, 0.381], ["O", 0.0761, 0.3126, 0.0541], ["O", 0.0748, 0.5284, 0.872], ["O", 0.1952, 0.8328, 0.473], ["La", 0.444, 0.241, 0.2376], ["O", 0.5142, 0.6296, 0.8022], ["O", 0.6287, 0.3952, 0.146], ["La", 0.8071, 0.0787, 0.7565], ["O", 0.6604, 0.603, 0.0142], ["O", 0.468, 0.5931, 0.155], ["O", 0.457, 0.9582, 0.4695], ["O", 0.8773, 0.1724, 0.3191], ["O", 0.4523, 0.426, 0.3398]]}, "structure_after_r2scan": {"lattice_angstrom": [[11.997, -0.388, 0.227], [-0.388, 11.926, 0.146], [0.227, 0.146, 11.826]], "sites_fractional": [["O", 0.3045, 0.6984, 0.8707], ["La", 0.0648, 0.9356, 0.5521], ["La", 0.5104, 0.0293, 0.8225], ["O", 0.7582, 0.1974, 0.1218], ["Al", 0.5458, 0.0315, 0.3738], ["O", 0.122, 0.2992, 0.3958], ["La", 0.9918, 0.8236, 0.1084], ["Al", 0.3854, 0.4849, 0.2147], ["O", 0.4569, 0.8418, 0.7031], ["La", 0.542, 0.7627, 0.2655], ["La", 0.5707, 0.237, 0.5913], ["O", 0.728, 0.8396, 0.7351], ["O", 0.8688, 0.8972, 0.5334], ["O", 0.1872, 0.1056, 0.533], ["O", 0.1639, 0.1638, 0.8452], ["La", 0.8635, 0.6216, 0.3175], ["O", 0.9151, 0.2599, 0.6903], ["O", 0.5935, 0.4406, 0.6356], ["La", 0.1685, 0.6942, 0.3102], ["O", 0.5118, 0.1858, 0.0462], ["O", 0.9161, 0.4314, 0.3099], ["La", 0.8457, 0.7063, 0.6549], ["O", 0.3273, 0.5811, 0.5991], ["O", 0.0992, 0.92, 0.9214], ["O", 0.5656, 0.4252, 0.8752], ["O", 0.7654, 0.6328, 0.4998], ["O", 0.0002, 0.9837, 0.7485], ["O", 0.2803, 0.1598, 0.3048], ["O", 0.482, 0.849, 0.9298], ["La", 0.1239, 0.5837, 0.6694], ["La", 0.287, 0.9604, 0.3167], ["La", 0.3364, 0.2323, 0.957], ["O", 0.6311, 0.0556, 0.644], ["O", 0.9783, 0.7856, 0.3061], ["O", 0.4248, 0.197, 0.7677], ["O", 0.1071, 0.5525, 0.4597], ["La", 0.2287, 0.5371, 0.979], ["O", 0.8522, 0.3877, 0.9105], ["La", 0.7552, 0.294, 0.3127], ["La", 0.6429, 0.0296, 0.1134], ["O", 0.6684, 0.5987, 0.2761], ["O", 0.2803, 0.3925, 0.8569], ["O", 0.1415, 0.3792, 0.6422], ["La", 0.5975, 0.5377, 0.4654], ["Al", 0.0126, 0.8486, 0.8186], ["O", 0.667, 0.9551, 0.3596], ["La", 0.9744, 0.3698, 0.5183], ["La", 0.2549, 0.2187, 0.6699], ["Al", 0.4415, 0.7532, 0.8254], ["O", 0.7555, 0.5908, 0.8079], ["La", 0.8976, 0.5735, 0.9629], ["La", 0.9411, 0.162, 0.1112], ["O", 0.0748, 0.0356, 0.3623], ["La", 0.0911, 0.4138, 0.22], ["O", 0.9477, 0.1268, 0.9147], ["O", 0.3916, 0.336, 0.5766], ["La", 0.668, 0.3024, 0.9818], ["La", 0.2857, 0.8692, 0.9933], ["O", 0.3433, 0.0369, 0.9428], ["O", 0.9089, 0.7774, 0.9041], ["O", 0.2592, 0.5251, 0.2737], ["O", 0.8883, 0.9737, 0.1456], ["La", 0.6419, 0.8822, 0.5692], ["La", 0.4285, 0.4662, 0.7349], ["O", 0.4779, 0.0211, 0.2426], ["O", 0.6464, 0.8425, 0.1156], ["Al", 0.1578, 0.1581, 0.3948], ["O", 0.1934, 0.8618, 0.1679], ["La", 0.2743, 0.4396, 0.4633], ["Al", 0.6175, 0.5351, 0.1518], ["La", 0.7699, 0.4052, 0.7158], ["Al", 0.6268, 0.559, 0.8837], ["La", 0.3691, 0.7769, 0.5367], ["La", 0.874, 0.973, 0.3457], ["O", 0.7497, 0.3349, 0.5073], ["O", 0.938, 0.5186, 0.649], ["O", 0.1046, 0.596, 0.1215], ["O", 0.357, 0.7702, 0.3194], ["La", 0.0324, 0.3272, 0.844], ["O", 0.542, 0.7198, 0.4693], ["O", 0.6835, 0.2307, 0.7818], ["La", 0.695, 0.805, 0.9293], ["O", 0.684, 0.009, 0.9175], ["O", 0.0453, 0.7686, 0.7007], ["O", 0.8747, 0.6655, 0.1276], ["O", 0.3446, 0.3786, 0.1187], ["Al", 0.0617, 0.0555, 0.8638], ["O", 0.5762, 0.1787, 0.3861], ["O", 0.0727, 0.3223, 0.0549], ["O", 0.0758, 0.5299, 0.867], ["O", 0.1964, 0.8316, 0.4697], ["La", 0.4532, 0.2443, 0.2352], ["O", 0.5312, 0.6448, 0.8257], ["O", 0.6282, 0.3889, 0.1675], ["La", 0.8072, 0.0917, 0.7578], ["O", 0.6765, 0.5841, 0.0187], ["O", 0.4809, 0.5889, 0.1567], ["O", 0.4525, 0.9586, 0.4697], ["O", 0.8866, 0.1688, 0.3103], ["O", 0.4438, 0.4243, 0.3363]]}, "run_times": ["r²SCAN and HSE06 on the channel's crystal in our DFT code (4 atoms): 11 s on 16 vCPUs (Intel Xeon).", "melt, quench and vibrations of the glass with PET-MAD, 6 runs (100 atoms): 1,351 to 2,062 s each on 4 vCPUs (AMD EPYC).", "r²SCAN relaxation of the glass in our DFT code, 6 runs (100 atoms): 191 to 629 s each on 16 vCPUs (AMD EPYC, Intel Xeon).", "levels of the glass in our DFT code, once with HSE06 and twice with dielectric-dependent PBE0, 6 runs (100 atoms): 270 to 634 s each on 16 vCPUs (AMD EPYC, Intel Xeon).", "melt and quench of the insulator on the channel with PET-MAD, 10 runs (277 atoms): 953 to 3,309 s each on 16 vCPUs (AMD EPYC, Intel Xeon).", "r²SCAN relaxation of the stack in our DFT code, 10 runs (367 atoms): 498 to 1,137 s each on 16 vCPUs (AMD EPYC, Intel Xeon)."]}